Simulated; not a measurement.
{"formula": "Rb2Ca(CO3)2", "space_group": "R-3m", "property": "refractive index and optical absorption", "method": {"name": "r²SCAN by independent particles, moved to HSE06's gap, without excitons, local fields, phonons or spin–orbit coupling", "program": "dft", "known_error": "In our tests on 54 crystals with direct gaps over 1.2 eV, it missed the refractive index measured below the gap by 3% on average, while Abbe numbers were about a quarter too high, and absorption near the edge was often only half the measured."}, "notes": ["Local fields, which are strong in a molecule or a molecular ion, would lower the index most along its bonds, and can halve the birefringence, though they hardly changed a carbonate's.", "The onsets share the error of HSE06's gap. In our tests on 19 crystals other than halides to which it gave over 6 eV, HSE06 missed the measured gap, mostly an edge of absorption, by 0.65 eV on average, and was usually too narrow.", "The remaining notes are on the crystal's structure and ground state.", "The gap in r²SCAN is typically 20 to 30% too narrow, by our tests."], "values": {"refractive_index_at_long_wavelengths": 1.6, "electronic_permittivity": 2.55, "refractive_index_at_589_nm": 1.61, "refractive_index_at_589_nm_by_polarisation": {"across c": 1.66, "along c": 1.51}, "birefringence_at_long_wavelengths": 0.141, "birefringence_at_589_nm": 0.148, "abbe_number": 66, "onset_of_direct_absorption_at_1_per_μm_eV": 7.85, "onset_above_band_gap_eV": 1.47, "onset_of_direct_absorption_at_10_per_μm_eV": 8.11, "direct_absorption_at_589_nm_per_μm": 0, "efficiency_of_an_ideal_solar_cell_0.5_μm_thick_by_direct_absorption_percent": 0.0}, "structure": {"cell": {"a": 5.497, "c": 18.477}, "sites": [["Rb", "6c", 0, 0, 0.2105], ["Ca", "3a", 0, 0, 0], ["C", "6c", 0, 0, 0.4073], ["O", "18h", 0.1355, 0.8645, 0.5923]], "relaxed_in": "r²SCAN", "starting_structure": "a calculated one, made by putting other elements into a structure from the Materials Project or the Crystallography Open Database and relaxing it with the learned potential PET-OMat"}, "ground_state": {"method": "r²SCAN", "program": "dft", "energy_above_hull_meV_per_atom": 0, "magnetic_order": "none"}, "notes_on_the_results": {"notes": ["Every transition is moved up by 1.15 eV, which makes the least direct gap 6.38 eV, as in HSE06. That is also its band gap.", "The transition across r²SCAN's least direct gap, at Γ, is forbidden or nearly so: its Kane energy 2|p|²/m is under 0.01 eV. The first transition at that point whose mean Kane energy is 1 eV or more lies 1.54 eV higher.", "Direct absorption that is under 1 per μm, but can still matter in a thick piece, begins at the least direct gap of 6.38 eV.", "Some polarisation reaches 1 per μm at 7.44 eV, and at 8.21 eV all of them do, a spread of 0.77 eV. By axis, it is first reached at 7.44 eV across c and 8.21 eV along c. In between, the strongest absorption falls back to 1.1 per μm, at 7.75 eV.", "Up to 13 eV, the mean ε₂, smoothed by 0.1 eV, has peaks of 5.2 at 8.7 eV, 2.1 at 10.1 eV and 2.0 at 11.8 eV."]}, "run_times": {"this_property": ["HSE06 single point with band energies (11 atoms, 36 k-points, bands at 3 k-points): 10 s on 16 vCPUs (AMD EPYC).", "r²SCAN single point with independent-particle optics (11 atoms, 100 k-points, 76 bands, k·p interpolation between the k-points): 24 s on 4 vCPUs (AMD EPYC).", "r²SCAN single point with independent-particle optics (11 atoms, 100 k-points, 1 k-point for the optics, 27 empty bands): 7 s on 4 vCPUs (AMD EPYC).", "Together these used 4.7 vCPU-minutes."]}}